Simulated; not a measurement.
{"formula": "Zr6C2N", "space_group": "P4_2/mnm", "property": "relaxed structure and formation energy", "method": {"name": "r²SCAN", "program": "dft", "known_error": "On alloys and other crystals with few anions or none in our tests, it missed measured formation enthalpies by 0.05 eV per atom and volumes by 1.5% on average. Its competing phases and elements may have used one too. Put on one zero, their energies agreed within 0.13 meV per atom in nine of ten, but about one magnetic run in fifty ended in another state."}, "notes": ["A learned potential took the relaxation's first steps, and DFT finished it. No distortion of lower symmetry was looked for, except any that an order of spins or orbitals brings, so the crystal may be unstable against one.", "The hull is built from a list of measured and predicted phases of these elements, in the same method. Most of those were relaxed by a learned potential and then loosely by DFT, which in a few left the potential's cell as it was.", "In our tests the cohesive energies of 22 transition metals missed by 0.4 eV per atom on average, and a compound carries its elements' errors in proportion.", "The states at the Fermi level are averaged over about 0.1 eV.", "A label such as Zr1 counts that element's sites, in the structure's order.", "The formation energy is relative to ω-Zr (lower in r²SCAN than its usual form), graphite and N₂ molecules.", "Our list of phases has no other structure of this formula, so none was compared."], "structure": {"cell": {"a": 5.473, "c": 10.111}, "sites": [["Zr", "4f", 0.2971, 0.2971, 0], ["Zr", "8j", 0.2981, 0.2981, 0.3357], ["C", "4e", 0, 0, 0.3325], ["N", "2a", 0, 0, 0]], "relaxed_in": "r²SCAN", "before_relaxation": {"source": "a calculated one from the Alexandria database", "space_group": "P4_2/mnm", "cell": {"a": 5.493, "c": 10.124}, "sites": [["Zr", "4f", 0.2965, 0.2965, 0], ["Zr", "8j", 0.2974, 0.2974, 0.3355], ["C", "4e", 0, 0, 0.3326], ["N", "2a", 0, 0, 0]]}}, "values": {"formation_energy_eV_per_atom": -0.918, "energy_above_hull_meV_per_atom": 52, "cohesive_energy_eV_per_atom": 6.94, "band_gap_eV": 0.0, "states_at_fermi_level_per_eV_per_atom": 0.65, "unenhanced_sommerfeld_coefficient_mJ_per_K2_per_mol_of_atoms": 1.54, "density_g_per_cm3": 6.42, "volume_Å3_per_atom": 16.83, "magnetic_order": "none", "dimensions_of_bonding": 3, "is_polar": false, "nearest_neighbours_Å": {"Zr–N": 2.28, "Zr–C": 2.31}, "neighbours": {"Zr1": "1 N at 2.30 Å, 2 C at 2.31 Å and 11 Zr at 3.14 to 3.39 Å", "Zr2": "1 N at 2.28 Å, 2 C at 2.31 Å and 11 Zr at 3.13 to 3.39 Å", "C": "6 Zr at 2.31 Å [CZr₆ octahedron, angles 85 to 95°]", "N": "6 Zr (4 at 2.28 and 2 at 2.30 Å) [NZr₆ octahedron, angles 86 to 94°]"}, "lowest_mixture_of_other_formulas": [{"formula": "Zr6C3N", "space_group": "C2/m", "share_of_atoms": 0.741, "formation_energy_eV_per_atom": -1.103, "structure_is_from": "our own calculations"}, {"formula": "Zr4N", "space_group": "Cmce", "share_of_atoms": 0.185, "formation_energy_eV_per_atom": -0.83, "structure_is_from": "Alexandria"}, {"formula": "Zr", "share_of_atoms": 0.074}], "energy_above_that_mixture_meV_per_atom": 52}, "notes_on_the_results": {"notes": ["The relaxed crystal is itself among the listed phases, one from Alexandria.", "No lower state came from starting with parallel or opposed spins."]}, "run_times": {"relaxation_and_ground_state": ["The learned potential PET-MAD, first guess at the structure, which DFT may not use (18 atoms): 16 s on 4 vCPUs (AMD EPYC).", "r²SCAN single point, 12 runs (18 atoms): from 6 s (100 k-points, light settings) to 96 s (100 k-points, spin-polarised, light settings) on 4 vCPUs, summing to 7.3 min.", "r²SCAN relaxation (18 atoms, 128 k-points, 5 steps): 14 s on 4 vCPUs (AMD EPYC 9R45).", "r²SCAN single point with band energies (18 atoms, 150 k-points, bands at 97 k-points): 46 s on 4 vCPUs (Intel Xeon 6975P-C).", "Together these used 34 vCPU-minutes."]}}